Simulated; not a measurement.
{"formula": "CaZn2Sb2", "space_group": "P-3m1", "property": "self-trapping of a carrier as a small polaron", "of": {"carrier": "electron"}, "method": {"name": "r²SCAN+rVV10 supercell at one k-point, searched from several distortions in PBEsol, with the carrier's self-interaction avoided by taking its energy from an orbital of the distorted, neutral cell and its forces from a run with a twentieth of it", "program": "VASP 6.6.1, with our DFT code for the permittivities", "known_error": "In 34 cases in oxides and halides, of which only three were free holes, it agreed with measurement on whether a carrier traps itself."}, "notes": ["A starting distortion around a single atom was calculated for Zn and Ca, and for no other element.", "The values leave out spin–orbit coupling.", "The remaining notes are on the crystal's structure and ground state.", "With spin–orbit coupling a gap in r²SCAN+rVV10 is usually too narrow, so it needn't be nearer the real one than the gap without."], "caution": "The crystal's structure or ground state is in some doubt; see the notes after the results.", "structure": {"cell": {"a": 4.42, "c": 7.413}, "sites": [["Ca", "1a", 0, 0, 0], ["Zn", "2d", "1/3", "2/3", 0.3684], ["Sb", "2d", "1/3", "2/3", 0.7422]], "relaxed_in": "r²SCAN+rVV10", "starting_structure": "a measured one from the Crystallography Open Database"}, "values": {"trapping_energy_eV": 0.0}, "ground_state": {"method": "r²SCAN+rVV10", "program": "our DFT code", "energy_above_hull_meV_per_atom": 0, "magnetic_order": "none"}, "notes_on_the_results": {"notes": ["The supercell has 50 atoms, and its images lie 10.7 Å apart. In that cell, at one mean-value k-point, away from Γ, VASP relaxed three starting distortions with PBEsol, in which none bound the electron, and then the likeliest of them with r²SCAN+rVV10. In r²SCAN+rVV10, at that k-point, the undistorted cell's lowest empty orbital is 57% on Zn, 23% on Ca and 20% on Sb, counting only what lies within spheres about the atoms, which would miss much of it if it is s-like.", "No self-trapped electron was found. From the likeliest starting structure it spread too far to count as localised in both functionals, even when the forces that it exerts on the atoms were artificially increased. So the trapping energy is given as 0. A large polaron, wider than the cell, isn't ruled out.", "The remaining notes are on the crystal's structure and ground state.", "In r²SCAN+rVV10, a gap as narrow as this crystal's is often half the real one, or less."]}, "run_times": {"this_property": ["Our DFT code, r²SCAN single point, 2 runs (5 atoms): 6 s (75 k-points) and 7 s (375 k-points) on 4 vCPUs (AMD EPYC).", "Our DFT code, r²SCAN single point with band energies, 3 runs (5 atoms, 240 k-points): from 7 s (bands at 3 k-points) to 18 s (bands at 139 k-points) on 4 vCPUs, summing to 33 s.", "Our DFT code, r²SCAN DFPT permittivity and Born charges with their ground state (5 atoms, 75 k-points): 2.3 min on 4 vCPUs (AMD EPYC).", "Our DFT code, r²SCAN DFPT Γ-point phonons with their ground state (5 atoms, 75 k-points): 4.5 min on 4 vCPUs (AMD EPYC)."]}}